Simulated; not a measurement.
{"formula": "AgSnAsTe3", "space_group": "P2_1/m", "property": "Seebeck coefficient against doping and temperature", "of": {"carriers": "holes"}, "method": {"name": "Boltzmann equation at a constant relaxation time, on r²SCAN's bands with spin–orbit coupling and without rVV10", "program": "The DFT code and BoltzTraP2 26.3.1", "known_error": "In our tests on 18 doped crystals with gaps under 1 eV in r²SCAN, it missed 76 measured coefficients by 24 μV/K in the median, and nine in ten by under 100. Our checks add no k-points between the lines that a note describes, so a value can occasionally be off by several times what they show, above all where many bands cross near an edge, as in a supercell."}, "notes": ["The undoped values hang on the gap, and the coefficient above all on the assumption that electrons and holes have the same relaxation time. At 300 K they hold only for a perfect crystal, since a real one's defects can outnumber so few carriers.", "Each mass is that of one parabolic band with as many holes and the same conductivity or Seebeck coefficient. Those are of the holes alone, and count the undoped crystal's own among them.", "The values without an axis are for grains of all orientations side by side. In so low a symmetry the axes are the conductivity's principal ones, which are found anew at each doping and temperature.", "While one sign of carrier conducts, the coefficient depends on how the relaxation time changes with energy, and not on its length. The second set of values has scattering in proportion to the density of states, which in doped crystals missed measurements by more, nearly always falling short, and sometimes had the wrong sign.", "The highest power factor is sought among the dopings of 10¹⁷ to 10²¹ per cm³ that give the coefficient the carriers' own sign, and leave the Fermi level within 0.5 eV of the gap.", "Doping only moves the Fermi level in the static crystal's bands, which is crude at 10²¹ per cm³. Phonon drag and polarons are left out, and whether the crystal can be so doped or so heated isn't calculated.", "The remaining notes are on the crystal's structure and ground state.", "r²SCAN+rVV10 puts Cu's and Ag's filled d levels too high, so such a compound's gap is typically 0.6 to 1.1 eV too narrow, and can close."], "caution": "Some of these results are doubtful; see the notes after them.", "structure": {"cell": {"a": 8.567, "b": 4.177, "c": 9.691, "beta": 102.17}, "sites": [["Ag", "2e", 0.07, 0.25, 0.0906], ["Sn", "2e", 0.2111, 0.25, 0.7796], ["As", "2e", 0.6828, 0.25, 0.6139], ["Te", "2e", 0.1002, 0.25, 0.3812], ["Te", "2e", 0.5656, 0.25, 0.338], ["Te", "2e", 0.7236, 0.25, 0.9823]], "relaxed_in": "r²SCAN+rVV10", "starting_structure": "a calculated one from the Alexandria database"}, "values": {"net_doping_per_cm3": [1e+18, 1e+19, 1e+20, 1e+21], "seebeck_coefficient_microvolt_per_K": {"300 K": [545, 352, 177, 27], "600 K": [-39, 269, 247, 75], "900 K": [-87, -39, 211, 118]}, "seebeck_coefficient_with_scattering_by_density_of_states_microvolt_per_K": {"300 K": [444, 251, 87, 26], "600 K": [-111, 172, 179, 47], "900 K": [-127, -94, 134, 75]}, "seebeck_coefficient_by_axis_microvolt_per_K": {"best conducting": {"300 K": [546, 352, 175, 26], "600 K": [171, 354, 246, 71], "900 K": [53, 101, 247, 112]}, "second": {"300 K": [544, 355, 184, 33], "600 K": [-251, 100, 254, 88], "900 K": [-215, -183, 139, 134]}, "third": {"300 K": [539, 348, 177, 12], "600 K": [-183, 162, 240, 72], "900 K": [-184, -147, 152, 119]}}, "conductivity_over_relaxation_time_1e18_per_ohm_m_s": {"300 K": [0.077, 0.76, 6.6, 34], "600 K": [0.49, 0.67, 4.6, 29], "900 K": [2.7, 2.6, 4.2, 26]}, "conductivity_over_relaxation_time_by_axis_1e18_per_ohm_m_s": {"best conducting": {"300 K": [0.16, 1.6, 14, 70], "600 K": [0.71, 1.3, 9.7, 60], "900 K": [3.7, 3.8, 8.2, 53]}, "second": {"300 K": [0.045, 0.44, 3.8, 22], "600 K": [0.57, 0.51, 2.9, 20], "900 K": [3.2, 3.0, 3.1, 19]}, "third": {"300 K": [0.022, 0.22, 1.9, 8.8], "600 K": [0.2, 0.21, 1.3, 7.6], "900 K": [1.1, 1.0, 1.2, 7.0]}}, "undoped_seebeck_coefficient_microvolt_per_K": {"300 K": -66, "600 K": -89, "900 K": -92}, "undoped_seebeck_coefficient_with_scattering_by_density_of_states_microvolt_per_K": {"300 K": -80, "600 K": -150, "900 K": -131}, "undoped_seebeck_coefficient_by_axis_microvolt_per_K": {"best conducting": {"300 K": 320, "600 K": 124, "900 K": 47}, "second": {"300 K": -452, "600 K": -283, "900 K": -218}, "third": {"300 K": -293, "600 K": -222, "900 K": -188}}, "undoped_conductivity_over_relaxation_time_1e18_per_ohm_m_s": {"300 K": 0.0052, "600 K": 0.5, "900 K": 2.7}, "undoped_conductivity_over_relaxation_time_by_axis_1e18_per_ohm_m_s": {"best conducting": {"300 K": 0.0074, "600 K": 0.69, "900 K": 3.7}, "second": {"300 K": 0.0061, "600 K": 0.61, "900 K": 3.3}, "third": {"300 K": 0.0021, "600 K": 0.21, "900 K": 1.1}}, "undoped_carriers_of_each_sign_per_cm3": {"300 K": 3.1e+16, "600 K": 4.1e+18, "900 K": 2.7e+19}, "fermi_level_below_the_valence_band_top_eV": {"300 K": [-0.09, -0.03, 0.04, 0.16], "600 K": [-0.19, -0.14, -0.02, 0.15], "900 K": [-0.2, -0.19, -0.09, 0.13]}, "conductivity_mass_in_electron_masses": {"300 K": [0.37, 0.37, 0.43, 0.84], "600 K": [0.57, 0.58, 0.61, 0.96], "900 K": [0.77, 0.77, 0.8, 1.1]}, "seebeck_mass_in_electron_masses": {"300 K": [1.5, 1.5, 1.7, 0.88], "600 K": [1.6, 1.6, 1.6, 1.3], "900 K": [1.5, 1.5, 1.5, 1.5]}, "highest_power_factor_over_relaxation_time_1e10_W_per_m_K2_s": {"300 K": 21, "600 K": 32, "900 K": 41}, "doping_at_that_power_factor_per_cm3": {"300 K": 1e+20, "600 K": 2e+20, "900 K": 5e+20}, "seebeck_coefficient_at_that_power_factor_microvolt_per_K": {"300 K": 154, "600 K": 181, "900 K": 163}, "gap_of_these_bands_eV": 0.37}, "ground_state": {"method": "r²SCAN+rVV10", "program": "dft", "energy_above_hull_meV_per_atom": 70, "magnetic_order": "none"}, "notes_on_the_results": {"notes": ["The undoped crystal's own electrons and holes change the coefficient by 10 μV/K or more up to 10¹⁹ per cm³ at 600 K and up to 10²⁰ at 900 K, and the second set's often at heavier doping and lower temperature too. Those values, of which some even have their sign reversed, hang on the gap, and on giving electrons and holes the same relaxation time. r²SCAN usually makes a gap too narrow. HSE06 gives these bands a gap of 0.53 eV.", "The bands have a gap of 0.37 eV, against a gap of 0.44 eV without spin–orbit coupling.", "Within 0.3 eV of their top, the valence bands have maxima at a point near k = (0.17, 0.05, −0.23) (4 valleys), at a point near k = (0.21, 0, 0.21) (2 valleys, 0.04 eV lower), at a point near k = (0.4, 0.14, −0.17) (4 valleys, 0.08 eV lower), at the zone-boundary point k = (0.5, 0, −0.5) (one valley, 0.24 eV lower) and further off at other points. Here k is in the reciprocal axes of the conventional cell. Valleys with a barrier of under 15 meV between them count as one. Where two bands cross, the interpolation can make the crossing look like a valley.", "The sums count the calculated bands' states within 1.2 eV of the band edges, with BoltzTraP2's limit on the Fermi function's argument (fd._FD_XMAX) set to 60. For the second set, our script finds the mean squared velocity at each energy in bins of 0.005 meV, on up to eight randomly shifted k-meshes.", "BoltzTraP2 interpolated the bands from 3,782 k-points that symmetry leaves distinct, and misses further points near the edges by about 1 meV. The crystal's lattice planes lie up to 9.5 Å apart, so each k-point near a band edge was put on a line of 16 across the zone, at right angles to those planes. As a check, the sums were repeated with lines of half as many, and with a Fourier series that is smoother from one line to the next, each time with other random shifts. That changes the given tables of Seebeck coefficients and conductivities by 3% or less, with a coefficient's size taken as at least 86 μV/K and at most 500."]}, "run_times": {"this_property": ["r²SCAN single point, 2 runs (12 atoms): 14 s (30 k-points) and 24 s (120 k-points) on 4 vCPUs (AMD EPYC).", "r²SCAN single point with band energies, 4 runs (12 atoms, 72 k-points): from 13 s (bands at 63 k-points) to 19 s (bands at 137 k-points) on 16 vCPUs (AMD EPYC), summing to 58 s.", "r²SCAN+SOC single point with band energies, 7 runs (12 atoms, 60 k-points): from 38 s (bands at 39 k-points) to 3.0 min (bands at 135 k-points) on 16 vCPUs (Intel Xeon), summing to 11 min.", "r²SCAN+SOC single point with band energies, 15 runs (12 atoms, 60 k-points): from 99 s to 11 min (both of those: bands at 201 k-points) on 16 vCPUs (Intel Xeon), summing to 53 min.", "BoltzTraP2, band interpolation and Boltzmann transport, 2 runs (12 atoms, 11 bands): 2.2 min (2,693 irreducible k-points) and 3.2 min (3,782 irreducible k-points) on 16 vCPUs (AMD EPYC).", "BoltzTraP2, band interpolation and Boltzmann transport (12 atoms, 11 bands, 3,782 irreducible k-points): 2.5 min on 4 vCPUs (AMD EPYC).", "BoltzTraP2, band interpolation and search for valleys (12 atoms, 11 bands, 774 irreducible k-points): 18 s on 4 vCPUs (Intel Xeon).", "Together these used 19 vCPU-hours."]}}